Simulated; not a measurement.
{"formula": "Y4RhIr2", "space_group": "R-3m", "property": "plasma frequency and Fermi velocity", "method": {"name": "r²SCAN", "program": "The DFT code and BoltzTraP2 26.3.1", "known_error": "In our tests on 28 metals, its plasma frequencies missed the measured ones by 13% in the median and were mostly too high, most of all in the magnets Fe and FeSn, at 1.7 and 2.6 times the measured."}, "notes": ["BoltzTraP2 interpolated the bands from 1030 irreducible k-points. The sums over the Fermi surface are at 300 K, without spin–orbit coupling. The plasma frequency is Drude's, unscreened. All electrons are taken to have one mean free path λ, which isn't calculated. Correlations that make electrons heavier are left out."], "values": {"plasma_frequency_eV": 3.72, "rms_fermi_velocity_1e5_m_per_s": 5.23, "resistivity_times_mean_free_path_1e-16_ohm_m2": 19.1, "lowest_plasma_frequency_eV": 3.67, "highest_plasma_frequency_eV": 3.75, "resistivity_times_mean_free_path_along_best_axis_1e-16_ohm_m2": 18.9, "resistivity_times_mean_free_path_along_worst_axis_1e-16_ohm_m2": 19.5}, "structure": {"cell": {"a": 4.802, "c": 23.571}, "sites": [["Y", "6c", 0, 0, 0.1257], ["Y", "6c", 0, 0, 0.3763], ["Rh", "3a", 0, 0, 0], ["Ir", "6c", 0, 0, 0.2503]], "relaxed_in": "r²SCAN", "starting_structure": "a calculated one from the Alexandria database"}, "ground_state": {"method": "r²SCAN", "program": "dft", "energy_above_hull_meV_per_atom": 0, "magnetic_order": "none"}, "notes_on_the_results": {"notes": ["The plasma frequency is 3.75 eV in the ab plane and 3.67 along c, with a root mean square of 3.72. On their own k-mesh, these sums have 0.44 states per eV and atom at the Fermi level.", "The resistivity times λ is 18.9 × 10⁻¹⁶ Ω m² in the ab plane and 19.5 along c, with a harmonic mean of 19.1."]}, "run_times": {"this_property": ["r²SCAN single point with band energies, 2 runs (7 atoms, 256 k-points): 11 s (bands at 58 k-points) and 16 s (bands at 144 k-points) on 4 vCPUs (AMD EPYC).", "r²SCAN single point with band energies, 5 runs (7 atoms, 256 k-points): from 9 s (bands at 320 k-points) to 17 s (bands at 1,030 k-points) on 16 vCPUs (AMD EPYC), summing to 61 s.", "BoltzTraP2, band interpolation and Boltzmann transport, 4 runs (7 atoms): from 4 s (3 bands, 58 irreducible k-points) to 6 s (4 bands, 1,030 irreducible k-points) on 4 vCPUs (AMD EPYC), summing to 19 s.", "Together these used 19 vCPU-minutes."]}}